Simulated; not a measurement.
{"formula": "Sr2MnZrO6", "space_group": "Fm-3m", "property": "electric field gradients and quadrupole couplings", "method": {"name": "r²SCAN+U (U = 1.7 eV on Mn)", "program": "dft", "known_error": "In our tests on 74 crystals, none a known magnet or with a U, 83 quadrupole couplings lay typically 10% from the measured ones, but small ones can be far off, and in four salts with nearly degenerate d orbitals Fe's Mössbauer splittings were mostly 1.6 to 3 times too large."}, "notes": ["The gradients are for atoms at rest. Vzz is the tensor's principal value of largest size. A coupling is the size of eQVzz/h, for the isotope's tabulated quadrupole moment Q (Stone, IAEA, INDC(NDS)-0833, 2021).", "The gradients are those of the magnetic state, whose order, uneven filling of the orbitals or slight distortion can give a site a gradient or an asymmetry that the structure's symmetry forbids. Where it makes a site's atoms differ, the largest is given. An NQR line leaves out the hyperfine field of that order, which would split it.", "The remaining notes are on the crystal's structure and ground state.", "In our tests on oxides, the gap in r²SCAN with a U missed measured ones by 0.5 eV on average, and was about as often too wide as too narrow.", "r²SCAN+U can choose the wrong magnetic order, or give one to a crystal that really has none."], "caution": "The crystal's structure or ground state is in some doubt; see the notes after the results.", "values": {"sites": {"Sr": {"Vzz_1e21_V_per_m2": 0.0}, "Mn": {"Vzz_1e21_V_per_m2": -0.005, "asymmetry": 0.0, "isotope": "55Mn", "quadrupole_coupling_size_MHz": 0.042, "highest_NQR_line_MHz": 0.013}, "Zr": {"Vzz_1e21_V_per_m2": -0.007, "asymmetry": 0.0, "isotope": "91Zr", "quadrupole_coupling_size_MHz": 0.028, "highest_NQR_line_MHz": 0.008}, "O": {"Vzz_1e21_V_per_m2": 5.47, "asymmetry": 0.01, "Vzz_axis": "along ⟨100⟩ (along its bonds to Mn and Zr)", "isotope": "17O", "quadrupole_coupling_size_MHz": 3.39, "highest_NQR_line_MHz": 1.02}}}, "structure": {"cell": {"a": 7.919}, "sites": [["Sr", "8c", 0.25, 0.25, 0.25], ["Mn", "4a", 0, 0, 0], ["Zr", "4b", 0.5, 0.5, 0.5], ["O", "24e", 0.2393, 0, 0]], "relaxed_in": "r²SCAN+U (U = 1.7 eV on Mn)", "starting_structure": "a calculated one from the Materials Project"}, "ground_state": {"method": "r²SCAN+U", "program": "dft", "energy_above_hull_meV_per_atom": 0, "magnetic_order": "antiferromagnetic"}, "notes_on_the_results": {"notes": ["By Löwdin's projections, O's p orbital along the axis of Vzz holds 1.56 electrons, and the two across it 1.72 each on average. These counts move charge from anions to cations, so they compare only between sites with like neighbours, and to about 0.03 electron. So small an imbalance says little about the gradient.", "The remaining notes are on the crystal's structure and ground state.", "In rougher runs, whose k-points may differ, another magnetic order has nearly the lowest one's energy, and a gap in r²SCAN+U that is about 0.5 eV wider."]}, "run_times": {"this_property": ["r²SCAN+U single point with electric field gradients (20 atoms, 216 k-points, spin-polarised): 32 s on 16 vCPUs (AMD EPYC).", "r²SCAN+U single point (20 atoms, 216 k-points, spin-polarised): 17 s on 16 vCPUs (AMD EPYC).", "Together these used 13 vCPU-minutes."]}}